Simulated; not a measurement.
{"formula": "CdS", "space_group": "Fm-3m", "property": "Bader charges", "method": {"name": "r²SCAN, with Bader's analysis of the density", "program": "our DFT code", "known_error": "In our tests on over 100 crystals, our DFT code's and VASP's mean charges of an element differed by 0.01 e in the median, and by about 0.3 e at most, in perchlorates, where our DFT code's match a calculation with all the electrons."}, "notes": ["A Bader charge is not an oxidation state: in a salt it's usually smaller, and in an alloy it also counts how the atoms share the space.", "Our own script averages the atoms' charges, and gives any maximum of the density on a bond between two like atoms of a non-metal or metalloid to those atoms.", "The remaining notes are on the crystal's structure and ground state.", "A real form can lie above another if it is made at high pressure or temperature. DFT can also misrank two forms, as r²SCAN puts rutile above anatase, and hcp Co above bcc."], "caution": "The crystal's structure or ground state is in some doubt; see the notes after the results.", "values": {"mean_charges_e": {"Cd": 1.03, "S": -1.03}, "mean_basin_volumes_Å3": {"Cd": 16.4, "S": 24.1}}, "structure": {"cell": {"a": 5.453}, "sites": [["Cd", "4a", 0, 0, 0], ["S", "4b", 0.5, 0.5, 0.5]], "relaxed_in": "r²SCAN", "starting_structure": "a calculated one from the Materials Project"}, "ground_state": {"method": "r²SCAN", "program": "our DFT code", "energy_above_hull_meV_per_atom": 80, "magnetic_order": "none"}, "notes_on_the_results": {"notes": ["The remaining notes are on the crystal's structure and ground state.", "The crystal lies 80 meV per atom above another structure of this formula, a measured one (COD 1011054) in space group P6_3mc.", "At its size, the gap in r²SCAN is typically 20 to 40% too narrow, by our tests, and can be under half the real one."]}, "run_times": {"this_property": ["Our DFT code, r²SCAN single point with Bader charges (2 atoms, 1,024 k-points): 5 s on 4 vCPUs (Intel Xeon)."]}}